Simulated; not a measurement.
{"series": "Core levels after adsorption of Hf(NEtMe)4 on bare oxides", "what_changes": "the oxide", "about": "These values are gathered from the members' own records, and the series may have further members that aren't given here. A pair of members is compared in the methods that have both. The methods disagree on it if two put it in opposite orders, each by more than any stated margin, and it's otherwise too close to tell if one is within that margin. Signs are counted likewise. A percentage is null where the mean size is within the margin. Agreement between methods doesn't show that they're right.", "quantities": [{"quantity": "Hf 4f7/2 binding energy from the clean face's vacuum level, in eV", "methods_and_checks": ["Plane-wave PAW DFT in VASP 6.6.1, as the difference of total energies with and without a core hole, corrected on a surface for the hole's periodic images. Each functional takes the same structure, which r²SCAN+rVV10 in our DFT code relaxed, mostly from a learned potential's proposal. Each element's binding energies are tied to one measured line, so the functionals' agreement on their size shows little, and it's their changes between members that test them. The runs have a frozen core, and on our test molecules r²SCAN's 2p shifts of Al, Si, P and S were on average 6 to 7% larger than all-electron PySCF's, by up to 0.6 eV, and some metals' were off by as large a share or more. A small shift whose initial- and final-state parts nearly cancel can be off by a larger one. A member with unlike atoms of an element gives the sort that its note names. Unless the quantity names an element, that atom can be of another element from one member to the next, as the one that binds comes first. Outside metals each face has its own zero, its vacuum level, so a change of binding energy between faces includes that of their potentials, and spectra wouldn't show it as it stands. Members can differ in their site and coverage, and their own records have the known errors."], "members": [{"member": "bare MgO(100)", "note": "4f7/2 of Hf in Hf(NEtMe)4, bonded to 4 N, and to O of the surface; its sort is unchecked against measurements", "r²SCAN": 20.14, "HSE06": 20.12, "PBEsol": 19.81}, {"member": "bare α-Al₂O₃(0001)", "note": "4f7/2 of Hf in Hf(NEtMe)4, bonded to 4 N, and to 3 O of the surface; its sort is unchecked against measurements", "r²SCAN": 21.94, "HSE06": 22.0, "PBEsol": 21.58}, {"member": "bare monoclinic ZrO₂(-111)", "note": "4f7/2 of Hf in Hf(NEtMe)4, bonded to 4 N, and to 2 O of the surface; its sort is unchecked against measurements", "r²SCAN": 20.49, "HSE06": 20.46, "PBEsol": 20.19}, {"member": "bare bixbyite In₂O₃(111)", "note": "4f7/2 of Hf in Hf(NEtMe)4, bonded to 4 N, and to O of the surface; its sort is unchecked against measurements", "r²SCAN": 20.9, "HSE06": 20.87, "PBEsol": 20.6}, {"member": "bare monoclinic HfO₂(-111)", "note": "4f7/2 of Hf in Hf(NEtMe)4, bonded to 4 N, and to 2 O of the surface; its sort is unchecked against measurements", "r²SCAN": 20.66, "HSE06": 20.63, "PBEsol": 20.35}], "agreement": {"margin": 0.1, "all methods": {"on_each_member's_sign": {"agree": 5, "disagree": 0}, "on_each_pair's_order": {"agree": 10, "disagree": 0}}, "HSE06 against r²SCAN": {"on_each_member's_sign": {"agree": 5, "disagree": 0}, "on_each_pair's_order": {"agree": 10, "disagree": 0}, "mean_difference": -0.01, "mean_absolute_difference_as_percent_of_the_mean_size": 0.2, "mean_absolute_difference_in_changes_between_members_as_percent_of_their_mean_size": 4.7}, "PBEsol against r²SCAN": {"on_each_member's_sign": {"agree": 5, "disagree": 0}, "on_each_pair's_order": {"agree": 10, "disagree": 0}, "mean_difference": -0.32, "mean_absolute_difference_as_percent_of_the_mean_size": 1.5, "mean_absolute_difference_in_changes_between_members_as_percent_of_their_mean_size": 3.7}}}, {"quantity": "shift from free Hf(NEtMe)4's Hf bonded to 4 N, in eV", "methods_and_checks": ["Plane-wave PAW DFT in VASP 6.6.1, as the difference of total energies with and without a core hole, corrected on a surface for the hole's periodic images. Each functional takes the same structure, which r²SCAN+rVV10 in our DFT code relaxed, mostly from a learned potential's proposal. Each element's binding energies are tied to one measured line, so the functionals' agreement on their size shows little, and it's their changes between members that test them. The runs have a frozen core, and on our test molecules r²SCAN's 2p shifts of Al, Si, P and S were on average 6 to 7% larger than all-electron PySCF's, by up to 0.6 eV, and some metals' were off by as large a share or more. A small shift whose initial- and final-state parts nearly cancel can be off by a larger one. A member with unlike atoms of an element gives the sort that its note names. Unless the quantity names an element, that atom can be of another element from one member to the next, as the one that binds comes first. Outside metals each face has its own zero, its vacuum level, so a change of binding energy between faces includes that of their potentials, and spectra wouldn't show it as it stands. Members can differ in their site and coverage, and their own records have the known errors."], "members": [{"member": "bare MgO(100)", "note": "4f7/2 of Hf in Hf(NEtMe)4, bonded to 4 N, and to O of the surface; counted from free Hf(NEtMe)4's Hf bonded to 4 N; its sort is unchecked against measurements", "r²SCAN": 0.01, "HSE06": -0.01, "PBEsol": -0.05}, {"member": "bare α-Al₂O₃(0001)", "note": "4f7/2 of Hf in Hf(NEtMe)4, bonded to 4 N, and to 3 O of the surface; counted from free Hf(NEtMe)4's Hf bonded to 4 N; its sort is unchecked against measurements", "r²SCAN": 1.81, "HSE06": 1.87, "PBEsol": 1.72}, {"member": "bare monoclinic ZrO₂(-111)", "note": "4f7/2 of Hf in Hf(NEtMe)4, bonded to 4 N, and to 2 O of the surface; counted from free Hf(NEtMe)4's Hf bonded to 4 N; its sort is unchecked against measurements", "r²SCAN": 0.35, "HSE06": 0.33, "PBEsol": 0.32}, {"member": "bare bixbyite In₂O₃(111)", "note": "4f7/2 of Hf in Hf(NEtMe)4, bonded to 4 N, and to O of the surface; counted from free Hf(NEtMe)4's Hf bonded to 4 N; its sort is unchecked against measurements", "r²SCAN": 0.76, "HSE06": 0.75, "PBEsol": 0.74}, {"member": "bare monoclinic HfO₂(-111)", "note": "4f7/2 of Hf in Hf(NEtMe)4, bonded to 4 N, and to 2 O of the surface; counted from free Hf(NEtMe)4's Hf bonded to 4 N; its sort is unchecked against measurements", "r²SCAN": 0.52, "HSE06": 0.5, "PBEsol": 0.49}], "agreement": {"margin": 0.1, "all methods": {"on_each_member's_sign": {"agree": 4, "disagree": 0, "too_close_to_tell": 1}, "on_each_pair's_order": {"agree": 10, "disagree": 0}}, "HSE06 against r²SCAN": {"on_each_member's_sign": {"agree": 4, "disagree": 0, "too_close_to_tell": 1}, "on_each_pair's_order": {"agree": 10, "disagree": 0}, "mean_difference": -0.002, "mean_absolute_difference_as_percent_of_the_mean_size": 3.8, "mean_absolute_difference_in_changes_between_members_as_percent_of_their_mean_size": 4.2}, "PBEsol against r²SCAN": {"on_each_member's_sign": {"agree": 4, "disagree": 0, "too_close_to_tell": 1}, "on_each_pair's_order": {"agree": 10, "disagree": 0}, "mean_difference": -0.046, "mean_absolute_difference_as_percent_of_the_mean_size": 6.7, "mean_absolute_difference_in_changes_between_members_as_percent_of_their_mean_size": 4.2}}}, {"quantity": "N 1s binding energy from the clean face's vacuum level, in eV", "methods_and_checks": ["Plane-wave PAW DFT in VASP 6.6.1, as the difference of total energies with and without a core hole, corrected on a surface for the hole's periodic images. Each functional takes the same structure, which r²SCAN+rVV10 in our DFT code relaxed, mostly from a learned potential's proposal. Each element's binding energies are tied to one measured line, so the functionals' agreement on their size shows little, and it's their changes between members that test them. The runs have a frozen core, and on our test molecules r²SCAN's 2p shifts of Al, Si, P and S were on average 6 to 7% larger than all-electron PySCF's, by up to 0.6 eV, and some metals' were off by as large a share or more. A small shift whose initial- and final-state parts nearly cancel can be off by a larger one. A member with unlike atoms of an element gives the sort that its note names. Unless the quantity names an element, that atom can be of another element from one member to the next, as the one that binds comes first. Outside metals each face has its own zero, its vacuum level, so a change of binding energy between faces includes that of their potentials, and spectra wouldn't show it as it stands. Members can differ in their site and coverage, and their own records have the known errors."], "members": [{"member": "bare MgO(100)", "note": "1s of N in Hf(NEtMe)4, bonded to 2 C and Hf, and to Mg of the surface; its sort is unchecked against measurements", "r²SCAN": 402.3, "HSE06": 402.33, "PBEsol": 402.46}, {"member": "bare α-Al₂O₃(0001)", "note": "1s of N in Hf(NEtMe)4, bonded to 2 C and Hf, and to Al of the surface; its sort is unchecked against measurements", "r²SCAN": 403.44, "HSE06": 403.54, "PBEsol": 403.62}, {"member": "bare monoclinic ZrO₂(-111)", "note": "1s of N in Hf(NEtMe)4, bonded to 2 C and Hf, and to Zr of the surface; its sort is unchecked against measurements", "r²SCAN": 402.51, "HSE06": 402.59, "PBEsol": 402.7}, {"member": "bare bixbyite In₂O₃(111)", "note": "1s of N in Hf(NEtMe)4, bonded to 2 C and Hf, and to In of the surface; its sort is unchecked against measurements", "r²SCAN": 403.48, "HSE06": 403.55, "PBEsol": 403.65}, {"member": "bare monoclinic HfO₂(-111)", "note": "1s of N in Hf(NEtMe)4, bonded to 2 C and Hf, and to Hf of the surface; its sort is unchecked against measurements", "r²SCAN": 402.71, "HSE06": 402.78, "PBEsol": 402.89}], "agreement": {"margin": 0.1, "all methods": {"on_each_member's_sign": {"agree": 5, "disagree": 0}, "on_each_pair's_order": {"agree": 9, "disagree": 0, "too_close_to_tell": 1}}, "HSE06 against r²SCAN": {"on_each_member's_sign": {"agree": 5, "disagree": 0}, "on_each_pair's_order": {"agree": 9, "disagree": 0, "too_close_to_tell": 1}, "mean_difference": 0.07, "mean_absolute_difference_as_percent_of_the_mean_size": 0.0, "mean_absolute_difference_in_changes_between_members_as_percent_of_their_mean_size": 4.6}, "PBEsol against r²SCAN": {"on_each_member's_sign": {"agree": 5, "disagree": 0}, "on_each_pair's_order": {"agree": 9, "disagree": 0, "too_close_to_tell": 1}, "mean_difference": 0.176, "mean_absolute_difference_as_percent_of_the_mean_size": 0.0, "mean_absolute_difference_in_changes_between_members_as_percent_of_their_mean_size": 2.1}}}, {"quantity": "shift from free Hf(NEtMe)4's N bonded to 2 C and Hf, in eV", "methods_and_checks": ["Plane-wave PAW DFT in VASP 6.6.1, as the difference of total energies with and without a core hole, corrected on a surface for the hole's periodic images. Each functional takes the same structure, which r²SCAN+rVV10 in our DFT code relaxed, mostly from a learned potential's proposal. Each element's binding energies are tied to one measured line, so the functionals' agreement on their size shows little, and it's their changes between members that test them. The runs have a frozen core, and on our test molecules r²SCAN's 2p shifts of Al, Si, P and S were on average 6 to 7% larger than all-electron PySCF's, by up to 0.6 eV, and some metals' were off by as large a share or more. A small shift whose initial- and final-state parts nearly cancel can be off by a larger one. A member with unlike atoms of an element gives the sort that its note names. Unless the quantity names an element, that atom can be of another element from one member to the next, as the one that binds comes first. Outside metals each face has its own zero, its vacuum level, so a change of binding energy between faces includes that of their potentials, and spectra wouldn't show it as it stands. Members can differ in their site and coverage, and their own records have the known errors."], "members": [{"member": "bare MgO(100)", "note": "1s of N in Hf(NEtMe)4, bonded to 2 C and Hf, and to Mg of the surface; counted from free Hf(NEtMe)4's N bonded to 2 C and Hf; its sort is unchecked against measurements", "r²SCAN": -0.45, "HSE06": -0.48, "PBEsol": -0.47}, {"member": "bare α-Al₂O₃(0001)", "note": "1s of N in Hf(NEtMe)4, bonded to 2 C and Hf, and to Al of the surface; counted from free Hf(NEtMe)4's N bonded to 2 C and Hf; its sort is unchecked against measurements", "r²SCAN": 0.68, "HSE06": 0.71, "PBEsol": 0.67}, {"member": "bare monoclinic ZrO₂(-111)", "note": "1s of N in Hf(NEtMe)4, bonded to 2 C and Hf, and to Zr of the surface; counted from free Hf(NEtMe)4's N bonded to 2 C and Hf; its sort is unchecked against measurements", "r²SCAN": -0.22, "HSE06": -0.21, "PBEsol": -0.22}, {"member": "bare bixbyite In₂O₃(111)", "note": "1s of N in Hf(NEtMe)4, bonded to 2 C and Hf, and to In of the surface; counted from free Hf(NEtMe)4's N bonded to 2 C and Hf; its sort is unchecked against measurements", "r²SCAN": 0.71, "HSE06": 0.72, "PBEsol": 0.7}, {"member": "bare monoclinic HfO₂(-111)", "note": "1s of N in Hf(NEtMe)4, bonded to 2 C and Hf, and to Hf of the surface; counted from free Hf(NEtMe)4's N bonded to 2 C and Hf; its sort is unchecked against measurements", "r²SCAN": -0.03, "HSE06": -0.02, "PBEsol": -0.03}], "agreement": {"margin": 0.1, "all methods": {"on_each_member's_sign": {"agree": 4, "disagree": 0, "too_close_to_tell": 1}, "on_each_pair's_order": {"agree": 9, "disagree": 0, "too_close_to_tell": 1}}, "HSE06 against r²SCAN": {"on_each_member's_sign": {"agree": 4, "disagree": 0, "too_close_to_tell": 1}, "on_each_pair's_order": {"agree": 9, "disagree": 0, "too_close_to_tell": 1}, "mean_difference": 0.006, "mean_absolute_difference_as_percent_of_the_mean_size": 4.3, "mean_absolute_difference_in_changes_between_members_as_percent_of_their_mean_size": 3.7}, "PBEsol against r²SCAN": {"on_each_member's_sign": {"agree": 4, "disagree": 0, "too_close_to_tell": 1}, "on_each_pair's_order": {"agree": 9, "disagree": 0, "too_close_to_tell": 1}, "mean_difference": -0.008, "mean_absolute_difference_as_percent_of_the_mean_size": 1.9, "mean_absolute_difference_in_changes_between_members_as_percent_of_their_mean_size": 1.6}}}, {"quantity": "C 1s binding energy from the clean face's vacuum level, in eV", "methods_and_checks": ["Plane-wave PAW DFT in VASP 6.6.1, as the difference of total energies with and without a core hole, corrected on a surface for the hole's periodic images. Each functional takes the same structure, which r²SCAN+rVV10 in our DFT code relaxed, mostly from a learned potential's proposal. Each element's binding energies are tied to one measured line, so the functionals' agreement on their size shows little, and it's their changes between members that test them. The runs have a frozen core, and on our test molecules r²SCAN's 2p shifts of Al, Si, P and S were on average 6 to 7% larger than all-electron PySCF's, by up to 0.6 eV, and some metals' were off by as large a share or more. A small shift whose initial- and final-state parts nearly cancel can be off by a larger one. A member with unlike atoms of an element gives the sort that its note names. Unless the quantity names an element, that atom can be of another element from one member to the next, as the one that binds comes first. Outside metals each face has its own zero, its vacuum level, so a change of binding energy between faces includes that of their potentials, and spectra wouldn't show it as it stands. Members can differ in their site and coverage, and their own records have the known errors."], "members": [{"member": "bare MgO(100)", "note": "1s of C in Hf(NEtMe)4, bonded to 3 H and N; its sort is unchecked against measurements", "r²SCAN": 289.91, "HSE06": 289.9, "PBEsol": 289.87}, {"member": "bare α-Al₂O₃(0001)", "note": "1s of C in Hf(NEtMe)4, bonded to 3 H and N; its sort is unchecked against measurements", "r²SCAN": 290.35, "HSE06": 290.38, "PBEsol": 290.33}, {"member": "bare monoclinic ZrO₂(-111)", "note": "1s of C in Hf(NEtMe)4, bonded to 2 H, N and C, and to Zr of the surface; its sort is unchecked against measurements", "r²SCAN": 290.72, "HSE06": 290.79, "PBEsol": 290.68}, {"member": "bare bixbyite In₂O₃(111)", "note": "1s of C in Hf(NEtMe)4, bonded to 3 H and N; the mean of 2 at 290.62 and 2 at 290.97 in r²SCAN; its sort is unchecked against measurements", "r²SCAN": 290.8, "HSE06": 290.8, "PBEsol": 290.77}, {"member": "bare monoclinic HfO₂(-111)", "note": "1s of C in Hf(NEtMe)4, bonded to 2 H, N and C, and to Hf of the surface; its sort is unchecked against measurements", "r²SCAN": 290.89, "HSE06": 290.96, "PBEsol": 290.85}]}, {"quantity": "shift from free Hf(NEtMe)4's C bonded to 3 H and N, in eV", "methods_and_checks": ["Plane-wave PAW DFT in VASP 6.6.1, as the difference of total energies with and without a core hole, corrected on a surface for the hole's periodic images. Each functional takes the same structure, which r²SCAN+rVV10 in our DFT code relaxed, mostly from a learned potential's proposal. Each element's binding energies are tied to one measured line, so the functionals' agreement on their size shows little, and it's their changes between members that test them. The runs have a frozen core, and on our test molecules r²SCAN's 2p shifts of Al, Si, P and S were on average 6 to 7% larger than all-electron PySCF's, by up to 0.6 eV, and some metals' were off by as large a share or more. A small shift whose initial- and final-state parts nearly cancel can be off by a larger one. A member with unlike atoms of an element gives the sort that its note names. Unless the quantity names an element, that atom can be of another element from one member to the next, as the one that binds comes first. Outside metals each face has its own zero, its vacuum level, so a change of binding energy between faces includes that of their potentials, and spectra wouldn't show it as it stands. Members can differ in their site and coverage, and their own records have the known errors."], "members": [{"member": "bare MgO(100)", "note": "1s of C in Hf(NEtMe)4, bonded to 3 H and N; counted from free Hf(NEtMe)4's C bonded to 3 H and N (the mean of 4 such atoms, at 290.79 eV in r²SCAN, which lie from 290.73 to 290.92); its sort is unchecked against measurements", "r²SCAN": -0.88, "HSE06": -0.91, "PBEsol": -0.9}, {"member": "bare α-Al₂O₃(0001)", "note": "1s of C in Hf(NEtMe)4, bonded to 3 H and N; counted from free Hf(NEtMe)4's C bonded to 3 H and N (the mean of 4 such atoms, at 290.79 eV in r²SCAN, which lie from 290.73 to 290.92); its sort is unchecked against measurements", "r²SCAN": -0.44, "HSE06": -0.43, "PBEsol": -0.44}, {"member": "bare monoclinic ZrO₂(-111)", "note": "1s of C in Hf(NEtMe)4, bonded to 3 H and N; counted from free Hf(NEtMe)4's C bonded to 3 H and N (the mean of 4 such atoms, at 290.79 eV in r²SCAN, which lie from 290.73 to 290.92); its sort is unchecked against measurements", "r²SCAN": -0.81, "HSE06": -0.82, "PBEsol": -0.81}, {"member": "bare bixbyite In₂O₃(111)", "note": "1s of C in Hf(NEtMe)4, bonded to 3 H and N; the mean of 2 at -0.17 and 2 at 0.19 in r²SCAN; counted from free Hf(NEtMe)4's C bonded to 3 H and N (the mean of 4 such atoms, at 290.79 eV in r²SCAN, which lie from 290.73 to 290.92); its sort is unchecked against measurements", "r²SCAN": 0.01, "HSE06": -0.01, "PBEsol": 0.01}, {"member": "bare monoclinic HfO₂(-111)", "note": "1s of C in Hf(NEtMe)4, bonded to 3 H and N; counted from free Hf(NEtMe)4's C bonded to 3 H and N (the mean of 4 such atoms, at 290.79 eV in r²SCAN, which lie from 290.73 to 290.92); its sort is unchecked against measurements", "r²SCAN": -0.69, "HSE06": -0.7, "PBEsol": -0.7}], "agreement": {"margin": 0.1, "all methods": {"on_each_member's_sign": {"agree": 4, "disagree": 0, "too_close_to_tell": 1}, "on_each_pair's_order": {"agree": 9, "disagree": 0, "too_close_to_tell": 1}}, "HSE06 against r²SCAN": {"on_each_member's_sign": {"agree": 4, "disagree": 0, "too_close_to_tell": 1}, "on_each_pair's_order": {"agree": 9, "disagree": 0, "too_close_to_tell": 1}, "mean_difference": -0.012, "mean_absolute_difference_as_percent_of_the_mean_size": 2.8, "mean_absolute_difference_in_changes_between_members_as_percent_of_their_mean_size": 4.2}, "PBEsol against r²SCAN": {"on_each_member's_sign": {"agree": 4, "disagree": 0, "too_close_to_tell": 1}, "on_each_pair's_order": {"agree": 9, "disagree": 0, "too_close_to_tell": 1}, "mean_difference": -0.006, "mean_absolute_difference_as_percent_of_the_mean_size": 1.1, "mean_absolute_difference_in_changes_between_members_as_percent_of_their_mean_size": 2.3}}}, {"quantity": "shift from free Hf(NEtMe)4's C bonded to 2 H, N and C, in eV", "methods_and_checks": ["Plane-wave PAW DFT in VASP 6.6.1, as the difference of total energies with and without a core hole, corrected on a surface for the hole's periodic images. Each functional takes the same structure, which r²SCAN+rVV10 in our DFT code relaxed, mostly from a learned potential's proposal. Each element's binding energies are tied to one measured line, so the functionals' agreement on their size shows little, and it's their changes between members that test them. The runs have a frozen core, and on our test molecules r²SCAN's 2p shifts of Al, Si, P and S were on average 6 to 7% larger than all-electron PySCF's, by up to 0.6 eV, and some metals' were off by as large a share or more. A small shift whose initial- and final-state parts nearly cancel can be off by a larger one. A member with unlike atoms of an element gives the sort that its note names. Unless the quantity names an element, that atom can be of another element from one member to the next, as the one that binds comes first. Outside metals each face has its own zero, its vacuum level, so a change of binding energy between faces includes that of their potentials, and spectra wouldn't show it as it stands. Members can differ in their site and coverage, and their own records have the known errors."], "members": [{"member": "bare MgO(100)", "note": "1s of C in Hf(NEtMe)4, bonded to 2 H, N and C; counted from free Hf(NEtMe)4's C bonded to 2 H, N and C; its sort is unchecked against measurements", "r²SCAN": -0.71, "HSE06": -0.75, "PBEsol": -0.74}, {"member": "bare α-Al₂O₃(0001)", "note": "1s of C in Hf(NEtMe)4, bonded to 2 H, N and C; counted from free Hf(NEtMe)4's C bonded to 2 H, N and C; its sort is unchecked against measurements", "r²SCAN": -0.3, "HSE06": -0.3, "PBEsol": -0.31}, {"member": "bare monoclinic ZrO₂(-111)", "note": "1s of C in Hf(NEtMe)4, bonded to 2 H, N and C, and to Zr of the surface; counted from free Hf(NEtMe)4's C bonded to 2 H, N and C; its sort is unchecked against measurements", "r²SCAN": -0.11, "HSE06": -0.07, "PBEsol": -0.16}, {"member": "bare bixbyite In₂O₃(111)", "note": "1s of C in Hf(NEtMe)4, bonded to 2 H, N and C; the mean of 3 at 0.00 and 1 at 0.32 in r²SCAN; counted from free Hf(NEtMe)4's C bonded to 2 H, N and C; its sort is unchecked against measurements", "r²SCAN": 0.08, "HSE06": 0.06, "PBEsol": 0.09}, {"member": "bare monoclinic HfO₂(-111)", "note": "1s of C in Hf(NEtMe)4, bonded to 2 H, N and C, and to Hf of the surface; counted from free Hf(NEtMe)4's C bonded to 2 H, N and C; its sort is unchecked against measurements", "r²SCAN": 0.07, "HSE06": 0.1, "PBEsol": 0.01}], "agreement": {"margin": 0.1, "all methods": {"on_each_member's_sign": {"agree": 2, "disagree": 0, "too_close_to_tell": 3}, "on_each_pair's_order": {"agree": 9, "disagree": 0, "too_close_to_tell": 1}}, "HSE06 against r²SCAN": {"on_each_member's_sign": {"agree": 2, "disagree": 0, "too_close_to_tell": 3}, "on_each_pair's_order": {"agree": 9, "disagree": 0, "too_close_to_tell": 1}, "mean_difference": 0.002, "mean_absolute_difference_as_percent_of_the_mean_size": 10.2, "mean_absolute_difference_in_changes_between_members_as_percent_of_their_mean_size": 10.8}, "PBEsol against r²SCAN": {"on_each_member's_sign": {"agree": 3, "disagree": 0, "too_close_to_tell": 2}, "on_each_pair's_order": {"agree": 9, "disagree": 0, "too_close_to_tell": 1}, "mean_difference": -0.028, "mean_absolute_difference_as_percent_of_the_mean_size": 12.6, "mean_absolute_difference_in_changes_between_members_as_percent_of_their_mean_size": 9.2}}}, {"quantity": "shift from free Hf(NEtMe)4's C bonded to 3 H and C, in eV", "methods_and_checks": ["Plane-wave PAW DFT in VASP 6.6.1, as the difference of total energies with and without a core hole, corrected on a surface for the hole's periodic images. Each functional takes the same structure, which r²SCAN+rVV10 in our DFT code relaxed, mostly from a learned potential's proposal. Each element's binding energies are tied to one measured line, so the functionals' agreement on their size shows little, and it's their changes between members that test them. The runs have a frozen core, and on our test molecules r²SCAN's 2p shifts of Al, Si, P and S were on average 6 to 7% larger than all-electron PySCF's, by up to 0.6 eV, and some metals' were off by as large a share or more. A small shift whose initial- and final-state parts nearly cancel can be off by a larger one. A member with unlike atoms of an element gives the sort that its note names. Unless the quantity names an element, that atom can be of another element from one member to the next, as the one that binds comes first. Outside metals each face has its own zero, its vacuum level, so a change of binding energy between faces includes that of their potentials, and spectra wouldn't show it as it stands. Members can differ in their site and coverage, and their own records have the known errors."], "members": [{"member": "bare MgO(100)", "note": "1s of C in Hf(NEtMe)4, bonded to 3 H and C; counted from free Hf(NEtMe)4's C bonded to 3 H and C; its sort is unchecked against measurements", "r²SCAN": -0.83, "HSE06": -0.84, "PBEsol": -0.85}, {"member": "bare α-Al₂O₃(0001)", "note": "1s of C in Hf(NEtMe)4, bonded to 3 H and C; counted from free Hf(NEtMe)4's C bonded to 3 H and C; its sort is unchecked against measurements", "r²SCAN": -0.52, "HSE06": -0.52, "PBEsol": -0.52}, {"member": "bare monoclinic ZrO₂(-111)", "note": "1s of C in Hf(NEtMe)4, bonded to 3 H and C; counted from free Hf(NEtMe)4's C bonded to 3 H and C; its sort is unchecked against measurements", "r²SCAN": -0.35, "HSE06": -0.36, "PBEsol": -0.3}, {"member": "bare bixbyite In₂O₃(111)", "note": "1s of C in Hf(NEtMe)4, bonded to 3 H and C; the mean of 3 at -0.23 and 1 at 0.35 in r²SCAN; counted from free Hf(NEtMe)4's C bonded to 3 H and C; its sort is unchecked against measurements", "r²SCAN": -0.08, "HSE06": -0.08, "PBEsol": -0.11}, {"member": "bare monoclinic HfO₂(-111)", "note": "1s of C in Hf(NEtMe)4, bonded to 3 H and C; counted from free Hf(NEtMe)4's C bonded to 3 H and C; its sort is unchecked against measurements", "r²SCAN": -0.21, "HSE06": -0.22, "PBEsol": -0.17}], "agreement": {"margin": 0.1, "all methods": {"on_each_member's_sign": {"agree": 4, "disagree": 0, "too_close_to_tell": 1}, "on_each_pair's_order": {"agree": 9, "disagree": 0, "too_close_to_tell": 1}}, "HSE06 against r²SCAN": {"on_each_member's_sign": {"agree": 4, "disagree": 0, "too_close_to_tell": 1}, "on_each_pair's_order": {"agree": 10, "disagree": 0}, "mean_difference": -0.006, "mean_absolute_difference_as_percent_of_the_mean_size": 1.5, "mean_absolute_difference_in_changes_between_members_as_percent_of_their_mean_size": 1.7}, "PBEsol against r²SCAN": {"on_each_member's_sign": {"agree": 4, "disagree": 0, "too_close_to_tell": 1}, "on_each_pair's_order": {"agree": 9, "disagree": 0, "too_close_to_tell": 1}, "mean_difference": 0.008, "mean_absolute_difference_as_percent_of_the_mean_size": 7.0, "mean_absolute_difference_in_changes_between_members_as_percent_of_their_mean_size": 12.2}}}, {"quantity": "shift from the substrate's own line, of a surface atom that the species has changed, in eV", "methods_and_checks": ["Plane-wave PAW DFT in VASP 6.6.1, as the difference of total energies with and without a core hole, corrected on a surface for the hole's periodic images. Each functional takes the same structure, which r²SCAN+rVV10 in our DFT code relaxed, mostly from a learned potential's proposal. Each element's binding energies are tied to one measured line, so the functionals' agreement on their size shows little, and it's their changes between members that test them. The runs have a frozen core, and on our test molecules r²SCAN's 2p shifts of Al, Si, P and S were on average 6 to 7% larger than all-electron PySCF's, by up to 0.6 eV, and some metals' were off by as large a share or more. A small shift whose initial- and final-state parts nearly cancel can be off by a larger one. A member with unlike atoms of an element gives the sort that its note names. Unless the quantity names an element, that atom can be of another element from one member to the next, as the one that binds comes first. Outside metals each face has its own zero, its vacuum level, so a change of binding energy between faces includes that of their potentials, and spectra wouldn't show it as it stands. Members can differ in their site and coverage, and their own records have the known errors."], "members": [{"member": "bare MgO(100)", "note": "2p3/2 of surface Mg bonded to 5 O, and to N of the species; its sort is unchecked against measurements", "r²SCAN": 0.46, "HSE06": 0.51, "PBEsol": 0.43}, {"member": "bare α-Al₂O₃(0001)", "note": "1s of surface O bonded to 3 Al, and to Hf of the species; its sort is unchecked against measurements", "r²SCAN": 0.36, "HSE06": 0.41, "PBEsol": 0.34}, {"member": "bare monoclinic ZrO₂(-111)", "note": "3d5/2 of surface Zr bonded to 6 O, and to N of the species; its sort is unchecked against measurements", "r²SCAN": -0.3, "HSE06": -0.3, "PBEsol": -0.31}, {"member": "bare bixbyite In₂O₃(111)", "note": "3d5/2 of surface In bonded to 5 O, and to N of the species; its sort is unchecked against measurements", "r²SCAN": 0.09, "HSE06": 0.1, "PBEsol": 0.06}, {"member": "bare monoclinic HfO₂(-111)", "note": "4f7/2 of surface Hf bonded to 6 O, and to N of the species; its sort is unchecked against measurements", "r²SCAN": -0.24, "HSE06": -0.24, "PBEsol": -0.24}], "agreement": {"margin": 0.1, "all methods": {"on_each_member's_sign": {"agree": 4, "disagree": 0, "too_close_to_tell": 1}, "on_each_pair's_order": {"agree": 8, "disagree": 0, "too_close_to_tell": 2}}, "HSE06 against r²SCAN": {"on_each_member's_sign": {"agree": 4, "disagree": 0, "too_close_to_tell": 1}, "on_each_pair's_order": {"agree": 8, "disagree": 0, "too_close_to_tell": 2}, "mean_difference": 0.022, "mean_absolute_difference_as_percent_of_the_mean_size": 7.6, "mean_absolute_difference_in_changes_between_members_as_percent_of_their_mean_size": 7.1}, "PBEsol against r²SCAN": {"on_each_member's_sign": {"agree": 4, "disagree": 0, "too_close_to_tell": 1}, "on_each_pair's_order": {"agree": 8, "disagree": 0, "too_close_to_tell": 2}, "mean_difference": -0.018, "mean_absolute_difference_as_percent_of_the_mean_size": 6.2, "mean_absolute_difference_in_changes_between_members_as_percent_of_their_mean_size": 3.8}}}]}